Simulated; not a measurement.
{"material": "amorphous Ga₀.₉Ta₀.₁O₁.₆ on Ge", "family": "amorphous insulators on silicon, germanium and other cubic channels", "design": {"channel": "Ge", "host": "Ga", "guest": "Ta", "share": 0.1, "nitrogen": 0}, "what": "one periodic stack of amorphous Ga₀.₉Ta₀.₁O₁.₆ and Ge(001), with two interfaces", "formula": "Ga50Ta6Ge88O106", "method": "A stack is periodic, with two abrupt interfaces on Ge(001), and has no native oxide, interlayer, hydrogen or fixed charge. The insulator has just enough extra anions to take the electrons of the faces' cut bonds. The insulator was melted and quenched between the faces by the learned potential PET-MAD, with every mass set to 25 u, under restraints that keep the channel whole, its back bonds free of anions, the anions apart and the film unpolarised. Then r²SCAN relaxed it for up to about eight steps at one k-point, with the channel's inner planes held, and lined up the two sides by the potentials at their atoms. The insulator's edges are medians over 6 cells of the glass alone, which PET-MAD quenched and r²SCAN relaxed. They are from PBE0 with 1/ε∞ of exact exchange, in one snapshot of PET-MAD's zero-point and 300 K vibrations. The channel's edges are HSE06's at r²SCAN's lattice, with the valence edge raised as spin–orbit coupling raises r²SCAN's. The code is our DFT code, but for the channel's lattice and spin–orbit shift and the glass's ε∞, which are VASP's.", "check_against_measurements": {"summary": "This method failed its check, against internal photoemission from one group on 12 channels and photoemission from seven groups on silicon. Between channels, a change in the insulator's conduction edge over the channel's valence edge was 0.68 eV off (root mean square), where 0.5 was allowed and predicting no change gives 0.70. A change of insulator was 0.69 eV off for electrons, against 0.64, and 0.87 for holes, against 0.92. Without silica, both were about twice as far off as predicting no change. Against internal photoemission, the conduction edges of insulators other than silica lay 0.5 eV too low on silicon, on average, and 0.5 eV too high on germanium. Barriers for holes were 0.7 eV too high on average, and Al₂O₃'s and HfO₂'s on silicon 0.9 to 2.3 eV too high. Nine of the alloy channels weren't compared, SiGe among them. The channel's gap, which the barrier for electrons subtracts, is unchecked, as are the density, the permittivity and the bonds.", "properties": {}}, "caveats": ["The potential feels no long-range field, and it sets where the ions near the interface end up, and so the interface's dipole. Melting eight pairs again in r²SCAN moved their mean barriers by up to 0.7 eV, and the standard errors leave that out.", "A stack has a gap if r²SCAN gives it over 0.3 eV at its one k-point. The others are averaged in, and the mean is unsound if they are the majority.", "By our own rule, a cell is partly crystallised if its cations' strongest Bragg peak is over half a perfect crystal's. Glassy ones have 0.15 to 0.4 of it, and some lie between.", "The hybrid's gaps of these glasses can miss those of real films by about 2 eV either way. Silica's is 9.9 eV against a measured 8.9 (Afanas'ev and Stesmans, 2000)."], "this_stack": {"electron_barrier_ev": 1.176, "hole_barrier_ev": 3.203, "r2scan_gap_at_one_k_point_ev": 0.776}, "mean_of_all_stacks": {"electron_barrier_ev": 0.684, "hole_barrier_ev": 3.696, "percent_with_a_gap": 100.0}, "partly_crystallised": false, "strongest_bragg_peak_of_the_cations": 0.237, "mean_atom_of_the_channel_faces": {"bonds_to_insulator_anions": 2.125, "bonds_to_insulator_cations": 0.062, "bonds_along_the_face": 0.0, "share_with_under_four_bonds": 0.0}, "largest_force_left_ev_angstrom": 0.081, "quench_ps": 15.0, "structure_from_learned_potential": {"lattice_angstrom": [[11.361, 0.0, 0.0], [0.0, 11.361, 0.0], [0.0, 0.0, 33.325]], "sites_fractional": [["Ge", 0.0142, 0.0279, 0.4222], ["Ge", 0.2321, 0.2231, 0.4226], ["Ge", 0.9969, 0.4719, 0.4224], ["Ge", 0.2665, 0.7589, 0.4299], ["Ge", 0.4872, 0.9807, 0.4213], ["Ge", 0.7862, 0.2713, 0.434], ["Ge", 0.5284, 0.5141, 0.434], ["Ge", 0.7384, 0.7294, 0.4364], ["Ge", 0.1274, 0.3647, 0.3791], ["Ge", 0.3762, 0.1208, 0.3808], ["Ge", 0.1246, 0.8718, 0.3865], ["Ge", 0.3821, 0.6188, 0.3883], ["Ge", 0.6353, 0.3729, 0.3896], ["Ge", 0.8757, 0.1368, 0.382], ["Ge", 0.6363, 0.8643, 0.3864], ["Ge", 0.8753, 0.6237, 0.3885], ["Ge", 0.9991, 0.2496, 0.3376], ["Ge", 0.2472, 0.9954, 0.3409], ["Ge", 0.9977, 0.7482, 0.3438], ["Ge", 0.2541, 0.5013, 0.3427], ["Ge", 0.5051, 0.2546, 0.3434], ["Ge", 0.7503, 0.0006, 0.3431], ["Ge", 0.5017, 0.7481, 0.343], ["Ge", 0.7505, 0.5008, 0.3435], ["Ge", 0.125, 0.125, 0.2983], ["Ge", 0.375, 0.375, 0.2983], ["Ge", 0.125, 0.625, 0.2983], ["Ge", 0.375, 0.875, 0.2983], ["Ge", 0.625, 0.125, 0.2983], ["Ge", 0.875, 0.375, 0.2983], ["Ge", 0.625, 0.625, 0.2983], ["Ge", 0.875, 0.875, 0.2983], ["Ge", 0.0, 0.0, 0.2557], ["Ge", 0.25, 0.25, 0.2557], ["Ge", 0.0, 0.5, 0.2557], ["Ge", 0.25, 0.75, 0.2557], ["Ge", 0.5, 0.0, 0.2557], ["Ge", 0.75, 0.25, 0.2557], ["Ge", 0.5, 0.5, 0.2557], ["Ge", 0.75, 0.75, 0.2557], ["Ge", 0.125, 0.375, 0.2131], ["Ge", 0.375, 0.125, 0.2131], ["Ge", 0.125, 0.875, 0.2131], ["Ge", 0.375, 0.625, 0.2131], ["Ge", 0.625, 0.375, 0.2131], ["Ge", 0.875, 0.125, 0.2131], ["Ge", 0.625, 0.875, 0.2131], ["Ge", 0.875, 0.625, 0.2131], ["Ge", 0.0, 0.25, 0.1705], ["Ge", 0.25, 0.0, 0.1705], ["Ge", 0.0, 0.75, 0.1705], ["Ge", 0.25, 0.5, 0.1705], ["Ge", 0.5, 0.25, 0.1705], ["Ge", 0.75, 0.0, 0.1705], ["Ge", 0.5, 0.75, 0.1705], ["Ge", 0.75, 0.5, 0.1705], ["Ge", 0.125, 0.125, 0.1278], ["Ge", 0.375, 0.375, 0.1278], ["Ge", 0.125, 0.625, 0.1278], ["Ge", 0.375, 0.875, 0.1278], ["Ge", 0.625, 0.125, 0.1278], ["Ge", 0.875, 0.375, 0.1278], ["Ge", 0.625, 0.625, 0.1278], ["Ge", 0.875, 0.875, 0.1278], ["Ge", 0.9943, 0.0073, 0.0847], ["Ge", 0.255, 0.2511, 0.0855], ["Ge", 0.0014, 0.5021, 0.084], ["Ge", 0.2536, 0.7464, 0.0831], ["Ge", 0.5029, 0.9992, 0.0845], ["Ge", 0.7553, 0.249, 0.084], ["Ge", 0.4961, 0.5022, 0.0857], ["Ge", 0.7563, 0.7468, 0.0846], ["Ge", 0.1383, 0.3843, 0.0448], ["Ge", 0.3902, 0.1376, 0.0422], ["Ge", 0.122, 0.879, 0.0456], ["Ge", 0.3784, 0.619, 0.0391], ["Ge", 0.6269, 0.3812, 0.0463], ["Ge", 0.8722, 0.1269, 0.0364], ["Ge", 0.6349, 0.8763, 0.0442], ["Ge", 0.8811, 0.6272, 0.0387], ["Ge", 0.0239, 0.2574, 0.0019], ["Ge", 0.2331, 0.0313, 0.0094], ["Ge", 0.9871, 0.7805, 0.9983], ["Ge", 0.251, 0.4977, 0.9936], ["Ge", 0.5436, 0.2389, 0.9995], ["Ge", 0.7406, 0.9937, 0.9934], ["Ge", 0.5282, 0.7344, 0.0036], ["Ge", 0.7274, 0.5192, 0.0013], ["O", 0.9315, 0.1971, 0.6135], ["O", 0.1844, 0.5725, 0.8134], ["O", 0.0178, 0.0869, 0.6803], ["O", 0.6427, 0.3641, 0.6458], ["O", 0.8949, 0.3791, 0.4476], ["O", 0.5973, 0.5156, 0.7218], ["Ta", 0.2269, 0.2433, 0.7555], ["O", 0.4358, 0.8156, 0.5258], ["O", 0.173, 0.0559, 0.7503], ["O", 0.2923, 0.263, 0.4697], ["O", 0.7347, 0.675, 0.6609], ["Ga", 0.9272, 0.4369, 0.9306], ["Ga", 0.499, 0.3587, 0.8487], ["O", 0.0362, 0.8546, 0.8207], ["O", 0.291, 0.3076, 0.5447], ["Ga", 0.5257, 0.2025, 0.7818], ["Ga", 0.8753, 0.1692, 0.8931], ["Ga", 0.5041, 0.8965, 0.7117], ["Ga", 0.6236, 0.9415, 0.8104], ["Ga", 0.5792, 0.3657, 0.6977], ["Ga", 0.0322, 0.497, 0.6687], ["O", 0.9745, 0.6526, 0.6681], ["Ga", 0.2067, 0.4439, 0.5782], ["Ga", 0.5721, 0.6711, 0.8442], ["O", 0.1162, 0.5035, 0.4541], ["Ga", 0.8408, 0.9309, 0.5], ["O", 0.7232, 0.0015, 0.5261], ["Ga", 0.4463, 0.716, 0.9133], ["O", 0.0629, 0.3901, 0.555], ["Ga", 0.129, 0.0905, 0.9312], ["Ga", 0.292, 0.3027, 0.6526], ["O", 0.5891, 0.4275, 0.8889], ["O", 0.8834, 0.8924, 0.9796], ["O", 0.4157, 0.6328, 0.8621], ["O", 0.7796, 0.8955, 0.801], ["O", 0.3914, 0.6155, 0.7655], ["O", 0.2621, 0.9953, 0.9582], ["Ga", 0.5297, 0.519, 0.772], ["O", 0.6143, 0.2483, 0.7339], ["O", 0.6369, 0.6359, 0.9824], ["Ga", 0.2224, 0.1838, 0.5113], ["O", 0.9507, 0.365, 0.6752], ["O", 0.287, 0.9849, 0.6752], ["O", 0.7127, 0.1781, 0.905], ["O", 0.535, 0.8039, 0.8131], ["O", 0.4002, 0.7141, 0.5908], ["O", 0.667, 0.7925, 0.5886], ["Ga", 0.7764, 0.8545, 0.7452], ["Ta", 0.7756, 0.2821, 0.6179], ["O", 0.5403, 0.0311, 0.688], ["O", 0.6292, 0.5664, 0.8109], ["O", 0.7952, 0.7832, 0.4807], ["O", 0.864, 0.6546, 0.5786], ["Ga", 0.094, 0.6393, 0.9225], ["Ta", 0.4442, 0.3523, 0.525], ["O", 0.4953, 0.3707, 0.7937], ["O", 0.9811, 0.9037, 0.5301], ["O", 0.5489, 0.3231, 0.9536], ["O", 0.7363, 0.2316, 0.4803], ["Ga", 0.5969, 0.6587, 0.6891], ["O", 0.1097, 0.5473, 0.7164], ["O", 0.8202, 0.9082, 0.6431], ["O", 0.9553, 0.0859, 0.9331], ["O", 0.9925, 0.8058, 0.6073], ["O", 0.4745, 0.4533, 0.4798], ["O", 0.8551, 0.8775, 0.8863], ["O", 0.3648, 0.1607, 0.7723], ["O", 0.108, 0.9597, 0.8978], ["O", 0.7764, 0.4305, 0.9591], ["Ga", 0.3069, 0.7198, 0.5443], ["O", 0.948, 0.0937, 0.8476], ["Ga", 0.5173, 0.8222, 0.5761], ["Ga", 0.4526, 0.4371, 0.9278], ["O", 0.1578, 0.7177, 0.7578], ["Ga", 0.2183, 0.3519, 0.9102], ["Ga", 0.1448, 0.9996, 0.6997], ["O", 0.0867, 0.1386, 0.5376], ["O", 0.1252, 0.123, 0.4442], ["O", 0.0826, 0.5406, 0.6131], ["O", 0.2715, 0.3978, 0.7576], ["O", 0.2739, 0.8252, 0.8153], ["O", 0.3908, 0.9, 0.7536], ["Ga", 0.6765, 0.1506, 0.5232], ["Ta", 0.3383, 0.0312, 0.6242], ["O", 0.8607, 0.3329, 0.8944], ["O", 0.1259, 0.2403, 0.8], ["O", 0.1725, 0.7154, 0.8771], ["O", 0.8439, 0.4139, 0.5944], ["Ga", 0.3967, 0.9449, 0.4963], ["O", 0.2334, 0.7165, 0.48], ["O", 0.1704, 0.8003, 0.5553], ["O", 0.05, 0.7879, 0.9489], ["Ga", 0.4098, 0.9564, 0.9374], ["O", 0.3694, 0.858, 0.8957], ["Ta", 0.7991, 0.7606, 0.6195], ["Ga", 0.0975, 0.7067, 0.629], ["Ga", 0.6976, 0.8674, 0.9016], ["O", 0.3117, 0.4414, 0.6199], ["O", 0.4693, 0.7678, 0.6806], ["O", 0.5339, 0.2008, 0.8417], ["Ga", 0.5749, 0.1109, 0.8863], ["O", 0.6261, 0.6262, 0.4512], ["Ga", 0.6975, 0.3389, 0.9184], ["Ga", 0.1462, 0.5849, 0.4983], ["O", 0.7077, 0.2148, 0.5747], ["O", 0.133, 0.1434, 0.9864], ["O", 0.6794, 0.9498, 0.9472], ["O", 0.2272, 0.7048, 0.6585], ["O", 0.5959, 0.0555, 0.7743], ["Ga", 0.1314, 0.7307, 0.8142], ["O", 0.2661, 0.0223, 0.5142], ["O", 0.2366, 0.032, 0.836], ["O", 0.5041, 0.5781, 0.6481], ["Ga", 0.2287, 0.5545, 0.7583], ["O", 0.5069, 0.4196, 0.57], ["Ga", 0.9532, 0.5136, 0.5723], ["Ga", 0.2656, 0.5702, 0.8617], ["Ga", 0.2276, 0.8827, 0.8686], ["Ga", 0.2863, 0.993, 0.7838], ["O", 0.3026, 0.3824, 0.9585], ["Ga", 0.9056, 0.9292, 0.8349], ["O", 0.8941, 0.7433, 0.7451], ["O", 0.465, 0.0975, 0.9247], ["O", 0.6581, 0.1371, 0.995], ["O", 0.1917, 0.2504, 0.6977], ["O", 0.4166, 0.5851, 0.9435], ["O", 0.4619, 0.9569, 0.5983], ["O", 0.0333, 0.3382, 0.9562], ["O", 0.9047, 0.001, 0.4564], ["Ga", 0.4849, 0.4332, 0.6256], ["Ta", 0.0336, 0.7184, 0.7185], ["O", 0.9429, 0.5885, 0.9217], ["Ga", 0.378, 0.6812, 0.6445], ["O", 0.4304, 0.3603, 0.6768], ["O", 0.7948, 0.0016, 0.7217], ["O", 0.7644, 0.1637, 0.6662], ["O", 0.2001, 0.0135, 0.5959], ["O", 0.0625, 0.8628, 0.6968], ["Ga", 0.3993, 0.7666, 0.7852], ["Ga", 0.9625, 0.9147, 0.9264], ["O", 0.6317, 0.9733, 0.8645], ["Ga", 0.039, 0.2376, 0.6622], ["O", 0.5132, 0.0269, 0.4709], ["O", 0.1467, 0.2752, 0.6221], ["O", 0.3739, 0.1878, 0.6247], ["O", 0.6091, 0.7326, 0.894], ["O", 0.3622, 0.3887, 0.88], ["Ga", 0.112, 0.1356, 0.8418], ["Ga", 0.8658, 0.0337, 0.671], ["O", 0.1571, 0.2088, 0.8934], ["O", 0.1571, 0.6016, 0.9732], ["O", 0.3693, 0.8784, 0.4424], ["O", 0.2594, 0.5584, 0.539], ["Ga", 0.1329, 0.9672, 0.5473], ["O", 0.6315, 0.7951, 0.7306], ["O", 0.5228, 0.2147, 0.5211], ["Ga", 0.9968, 0.7569, 0.553], ["Ga", 0.6641, 0.1049, 0.7106], ["Ga", 0.0468, 0.2407, 0.5777], ["O", 0.1605, 0.4943, 0.8954], ["O", 0.4669, 0.8158, 0.962], ["O", 0.0148, 0.6121, 0.5282]]}, "structure_after_r2scan": {"lattice_angstrom": [[11.361, 0.0, 0.0], [0.0, 11.361, 0.0], [0.0, 0.0, 33.325]], "sites_fractional": [["Ge", 0.0159, 0.0322, 0.4241], ["Ge", 0.2363, 0.228, 0.4214], ["Ge", 0.9895, 0.466, 0.4203], ["Ge", 0.2603, 0.7544, 0.4277], ["Ge", 0.4826, 0.9758, 0.4215], ["Ge", 0.7783, 0.2676, 0.4298], ["Ge", 0.5255, 0.514, 0.4314], ["Ge", 0.7348, 0.7265, 0.4322], ["Ge", 0.1261, 0.3652, 0.3782], ["Ge", 0.3763, 0.1188, 0.3809], ["Ge", 0.1204, 0.8723, 0.3874], ["Ge", 0.3793, 0.6177, 0.3874], ["Ge", 0.6317, 0.373, 0.3879], ["Ge", 0.8773, 0.1325, 0.3817], ["Ge", 0.632, 0.8645, 0.3855], ["Ge", 0.8734, 0.6212, 0.3871], ["Ge", 0.9982, 0.2474, 0.3371], ["Ge", 0.2451, 0.994, 0.341], ["Ge", 0.9965, 0.7483, 0.3429], ["Ge", 0.2529, 0.5005, 0.3413], ["Ge", 0.5035, 0.2531, 0.3422], ["Ge", 0.75, 0.9993, 0.3421], ["Ge", 0.4991, 0.7471, 0.3421], ["Ge", 0.7492, 0.4992, 0.3421], ["Ge", 0.125, 0.125, 0.2983], ["Ge", 0.375, 0.375, 0.2983], ["Ge", 0.125, 0.625, 0.2983], ["Ge", 0.375, 0.875, 0.2983], ["Ge", 0.625, 0.125, 0.2983], ["Ge", 0.875, 0.375, 0.2983], ["Ge", 0.625, 0.625, 0.2983], ["Ge", 0.875, 0.875, 0.2983], ["Ge", 0.0, 0.0, 0.2557], ["Ge", 0.25, 0.25, 0.2557], ["Ge", 0.0, 0.5, 0.2557], ["Ge", 0.25, 0.75, 0.2557], ["Ge", 0.5, 0.0, 0.2557], ["Ge", 0.75, 0.25, 0.2557], ["Ge", 0.5, 0.5, 0.2557], ["Ge", 0.75, 0.75, 0.2557], ["Ge", 0.125, 0.375, 0.2131], ["Ge", 0.375, 0.125, 0.2131], ["Ge", 0.125, 0.875, 0.2131], ["Ge", 0.375, 0.625, 0.2131], ["Ge", 0.625, 0.375, 0.2131], ["Ge", 0.875, 0.125, 0.2131], ["Ge", 0.625, 0.875, 0.2131], ["Ge", 0.875, 0.625, 0.2131], ["Ge", 0.0, 0.25, 0.1705], ["Ge", 0.25, 0.0, 0.1705], ["Ge", 0.0, 0.75, 0.1705], ["Ge", 0.25, 0.5, 0.1705], ["Ge", 0.5, 0.25, 0.1705], ["Ge", 0.75, 0.0, 0.1705], ["Ge", 0.5, 0.75, 0.1705], ["Ge", 0.75, 0.5, 0.1705], ["Ge", 0.125, 0.125, 0.1278], ["Ge", 0.375, 0.375, 0.1278], ["Ge", 0.125, 0.625, 0.1278], ["Ge", 0.375, 0.875, 0.1278], ["Ge", 0.625, 0.125, 0.1278], ["Ge", 0.875, 0.375, 0.1278], ["Ge", 0.625, 0.625, 0.1278], ["Ge", 0.875, 0.875, 0.1278], ["Ge", 0.9915, 0.0088, 0.0846], ["Ge", 0.2494, 0.2561, 0.0849], ["Ge", 0.004, 0.4996, 0.0832], ["Ge", 0.2487, 0.7487, 0.0836], ["Ge", 0.4986, 0.0008, 0.0851], ["Ge", 0.7534, 0.2491, 0.0842], ["Ge", 0.4941, 0.5021, 0.0862], ["Ge", 0.7537, 0.7472, 0.0847], ["Ge", 0.1482, 0.3957, 0.04], ["Ge", 0.3804, 0.1344, 0.0419], ["Ge", 0.1143, 0.877, 0.0444], ["Ge", 0.3746, 0.6213, 0.0401], ["Ge", 0.62, 0.3768, 0.0463], ["Ge", 0.8645, 0.1243, 0.0355], ["Ge", 0.6295, 0.8777, 0.0448], ["Ge", 0.8748, 0.6223, 0.0385], ["Ge", 0.0205, 0.2575, 0.0055], ["Ge", 0.2224, 0.0297, 0.0086], ["Ge", 0.9732, 0.7796, 0.9988], ["Ge", 0.2736, 0.5141, 0.9836], ["Ge", 0.5344, 0.2327, 0.0003], ["Ge", 0.7286, 0.9906, 0.9929], ["Ge", 0.5223, 0.7364, 0.0045], ["Ge", 0.7153, 0.5176, 0.0016], ["O", 0.9081, 0.183, 0.6103], ["O", 0.166, 0.5515, 0.8146], ["O", 0.9919, 0.068, 0.6777], ["O", 0.615, 0.3451, 0.6422], ["O", 0.8867, 0.3733, 0.4448], ["O", 0.5725, 0.5007, 0.7197], ["Ta", 0.1988, 0.224, 0.7548], ["O", 0.4199, 0.8035, 0.525], ["O", 0.144, 0.0385, 0.7489], ["O", 0.2936, 0.2622, 0.47], ["O", 0.7095, 0.6577, 0.6591], ["Ga", 0.9012, 0.4294, 0.9305], ["Ga", 0.501, 0.3666, 0.8401], ["O", 0.006, 0.8367, 0.8174], ["O", 0.2691, 0.295, 0.5419], ["Ga", 0.5, 0.1816, 0.7785], ["Ga", 0.8534, 0.1553, 0.8927], ["Ga", 0.4734, 0.8786, 0.711], ["Ga", 0.5945, 0.9203, 0.8096], ["Ga", 0.553, 0.3487, 0.6948], ["Ga", 0.0024, 0.4803, 0.6677], ["O", 0.946, 0.6378, 0.6682], ["Ga", 0.1939, 0.4238, 0.5726], ["Ga", 0.5338, 0.652, 0.8462], ["O", 0.1062, 0.4916, 0.4538], ["Ga", 0.8368, 0.9297, 0.4979], ["O", 0.7132, 0.9962, 0.522], ["Ga", 0.4157, 0.7034, 0.9156], ["O", 0.0434, 0.3765, 0.5539], ["Ga", 0.1063, 0.0773, 0.9315], ["Ga", 0.2666, 0.2882, 0.6515], ["O", 0.574, 0.4111, 0.8891], ["O", 0.866, 0.8874, 0.9799], ["O", 0.38, 0.6273, 0.8655], ["O", 0.7527, 0.8863, 0.7994], ["O", 0.3585, 0.5992, 0.763], ["O", 0.245, 0.9897, 0.9573], ["Ga", 0.4892, 0.4978, 0.7667], ["O", 0.5865, 0.2236, 0.7285], ["O", 0.6241, 0.633, 0.9821], ["Ga", 0.2033, 0.1709, 0.5062], ["O", 0.9243, 0.3458, 0.6736], ["O", 0.2614, 0.9669, 0.6744], ["O", 0.6916, 0.1635, 0.9029], ["O", 0.5129, 0.7753, 0.8102], ["O", 0.3778, 0.7048, 0.5906], ["O", 0.648, 0.7729, 0.586], ["Ga", 0.7465, 0.8444, 0.7436], ["Ta", 0.752, 0.2679, 0.6133], ["O", 0.5053, 0.0093, 0.6831], ["O", 0.562, 0.5222, 0.8166], ["O", 0.8024, 0.7854, 0.4741], ["O", 0.8448, 0.6376, 0.5774], ["Ga", 0.0766, 0.6326, 0.9203], ["Ta", 0.4211, 0.343, 0.5184], ["O", 0.4675, 0.3467, 0.7846], ["O", 0.9674, 0.8948, 0.5309], ["O", 0.5296, 0.3113, 0.9534], ["O", 0.7164, 0.227, 0.4746], ["Ga", 0.5709, 0.6425, 0.6864], ["O", 0.0753, 0.5294, 0.7163], ["O", 0.7973, 0.8899, 0.6403], ["O", 0.9324, 0.0745, 0.9333], ["O", 0.9752, 0.789, 0.6068], ["O", 0.4658, 0.4504, 0.4761], ["O", 0.8276, 0.8675, 0.8857], ["O", 0.336, 0.1417, 0.7711], ["O", 0.0835, 0.9497, 0.8976], ["O", 0.7568, 0.4224, 0.9596], ["Ga", 0.291, 0.7082, 0.5432], ["O", 0.9235, 0.0795, 0.8473], ["Ga", 0.4985, 0.8091, 0.5757], ["Ga", 0.4287, 0.4087, 0.9216], ["O", 0.1207, 0.6931, 0.7605], ["Ga", 0.1549, 0.3407, 0.9212], ["Ga", 0.1192, 0.982, 0.6981], ["O", 0.0734, 0.1248, 0.5363], ["O", 0.1284, 0.1315, 0.4455], ["O", 0.056, 0.5238, 0.6136], ["O", 0.2395, 0.3801, 0.7564], ["O", 0.2481, 0.8112, 0.8143], ["O", 0.3591, 0.8801, 0.7519], ["Ga", 0.6578, 0.142, 0.5166], ["Ta", 0.3279, 0.0165, 0.6253], ["O", 0.841, 0.3191, 0.8959], ["O", 0.0985, 0.2225, 0.7994], ["O", 0.1362, 0.7128, 0.8752], ["O", 0.8224, 0.4007, 0.592], ["Ga", 0.3848, 0.9338, 0.4954], ["O", 0.2204, 0.7109, 0.4773], ["O", 0.1551, 0.79, 0.5525], ["O", 0.0268, 0.7784, 0.9484], ["Ga", 0.3908, 0.9484, 0.9355], ["O", 0.3415, 0.8452, 0.8966], ["Ta", 0.7781, 0.7407, 0.6178], ["Ga", 0.0725, 0.6861, 0.6301], ["Ga", 0.6696, 0.8567, 0.902], ["O", 0.2869, 0.4252, 0.6174], ["O", 0.4422, 0.7487, 0.6796], ["O", 0.5288, 0.2005, 0.8369], ["Ga", 0.5536, 0.1049, 0.8812], ["O", 0.6224, 0.6262, 0.4489], ["Ga", 0.6764, 0.3224, 0.9201], ["Ga", 0.1313, 0.5818, 0.4961], ["O", 0.6872, 0.2058, 0.5692], ["O", 0.1191, 0.1399, 0.9856], ["O", 0.6587, 0.9357, 0.9485], ["O", 0.2036, 0.6823, 0.6587], ["O", 0.5554, 0.0285, 0.773], ["Ga", 0.1065, 0.7112, 0.8178], ["O", 0.2517, 0.011, 0.511], ["O", 0.2092, 0.017, 0.8356], ["O", 0.481, 0.5606, 0.645], ["Ga", 0.1938, 0.5355, 0.7583], ["O", 0.4754, 0.4079, 0.5656], ["Ga", 0.936, 0.4999, 0.5708], ["Ga", 0.2569, 0.5179, 0.8586], ["Ga", 0.2017, 0.8696, 0.8687], ["Ga", 0.2556, 0.9742, 0.7831], ["O", 0.2853, 0.3684, 0.9542], ["Ga", 0.8804, 0.9145, 0.8338], ["O", 0.8586, 0.7278, 0.7438], ["O", 0.4439, 0.0871, 0.9195], ["O", 0.6507, 0.136, 0.9906], ["O", 0.1646, 0.2331, 0.6966], ["O", 0.3944, 0.5591, 0.9441], ["O", 0.4506, 0.9464, 0.5973], ["O", 0.0185, 0.3345, 0.9557], ["O", 0.9138, 0.0212, 0.4618], ["Ga", 0.4595, 0.4165, 0.6216], ["Ta", 0.0011, 0.7012, 0.7197], ["O", 0.9263, 0.5787, 0.9217], ["Ga", 0.3527, 0.6616, 0.6432], ["O", 0.4028, 0.3502, 0.6758], ["O", 0.7621, 0.9875, 0.7173], ["O", 0.7372, 0.1437, 0.6603], ["O", 0.1957, 0.9983, 0.5942], ["O", 0.0386, 0.8436, 0.6981], ["Ga", 0.3699, 0.7489, 0.7841], ["Ga", 0.938, 0.9032, 0.9255], ["O", 0.5997, 0.9567, 0.8634], ["Ga", 0.0149, 0.22, 0.6606], ["O", 0.5047, 0.0171, 0.4719], ["O", 0.1246, 0.2536, 0.6211], ["O", 0.3561, 0.1745, 0.6255], ["O", 0.5799, 0.72, 0.8942], ["O", 0.3552, 0.3869, 0.8693], ["Ga", 0.0874, 0.1232, 0.8427], ["Ga", 0.8409, 0.0165, 0.6675], ["O", 0.1295, 0.1983, 0.8941], ["O", 0.16, 0.6047, 0.9679], ["O", 0.363, 0.8731, 0.441], ["O", 0.2437, 0.5471, 0.5363], ["Ga", 0.1225, 0.9571, 0.546], ["O", 0.6034, 0.7817, 0.7291], ["O", 0.5062, 0.21, 0.5164], ["Ga", 0.9846, 0.7471, 0.5524], ["Ga", 0.6331, 0.0873, 0.7017], ["Ga", 0.0281, 0.2258, 0.5758], ["O", 0.1406, 0.4804, 0.8953], ["O", 0.4459, 0.8046, 0.9619], ["O", 0.0013, 0.6029, 0.5275]]}, "definitions": "The barrier for holes is the channel's valence edge less the insulator's, and that for electrons is the insulator's conduction edge less the channel's. By our own rule, the glass's valence edge passes over one filled level for every 20 anions, which in oxides usually puts it 0.2 to 0.7 eV under the highest, and with nitrogen can put it further. Its conduction edge passes over up to as many empty levels that are spread over fewer than ten atoms.", "run_times": ["r²SCAN and HSE06 on the channel's crystal in our DFT code (8 atoms): 44 s on 16 vCPUs (Intel Xeon).", "melt, quench and vibrations of the glass with PET-MAD, 6 runs (120 atoms): 2,611 to 5,065 s each on 4 vCPUs (AMD EPYC).", "r²SCAN relaxation of the glass in our DFT code, 6 runs (120 atoms): 136 to 478 s each on 16 vCPUs (AMD EPYC, Intel Xeon).", "levels of the glass in our DFT code, once with HSE06 and twice with dielectric-dependent PBE0, 6 runs (120 atoms): 366 to 683 s each on 16 vCPUs (AMD EPYC).", "melt and quench of the insulator on the channel with PET-MAD, 10 runs (250 atoms): 560 to 2,364 s each on 16 vCPUs (AMD EPYC, Intel Xeon).", "r²SCAN relaxation of the stack in our DFT code, 10 runs (250 atoms): 265 to 621 s each on 16 vCPUs (AMD EPYC, Intel Xeon)."]}